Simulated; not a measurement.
{"film": "amorphous Ga–Zn oxide (Ga:Zn = 1:5)", "defect": "one added H", "method": "Plane-wave PAW DFT in VASP 6.6.1, with the potentials In_d, Ga_d_GW, Zn, O and H, at 450 eV, in a periodic amorphous cell of about 72 metal atoms, made self-consistent at the one k-point (¼, ¼, ¼). Each run begins with a rough one in PBEsol, which in a charged cell gives a BRMIX warning, as it starts from neutral atoms. Every run is a single point at a structure that r²SCAN relaxed in our DFT code, in a cell that a learned potential had quenched. A defect's structure is a minimum from a search about one site. It needn't be the lowest there, nor its charge the stable one. The cell has one defect for about 100 O, and a uniform background cancels any charge. Its O are matched to the perfect film's by the least movement, which also names any vacant site, and a distance from the defect is from the nearest of that site and its H. The O K edge is the absorption of X-rays by one O's 1s electron, in the dipole approximation, as the mean of three polarisations. The cell is made self-consistent, without spin, with a whole 1s electron or half of one taken from that O and from the cell, in the meta-GGA r²SCAN or LAK. With that density held, the empty levels are found at four special k-points. A line's energy is its level, plus the cost in total energy of the whole hole in the same functional, plus one constant for each method, which puts crystalline ZnO's highest peak at 537.6 eV, the median of seven published spectra, which span 1.1 eV. Lines are Gaussians, 1 eV wide at half height, and there are no vibrations or excitations of a second electron. Everything is for 528 to 548 eV. The edge is where the cross-section first reaches 0.25 Mb, the mean energy is weighted by it, and a peak is a maximum that stands out by 3% of the highest. An initial-state shift is the depth of r²SCAN's 1s level with no hole, less the mean in the perfect cell. For that, the levels of the half of the atoms that lie furthest from the defect are aligned with the perfect cell's. The O is the hydroxyl's, or at a vacancy the one within 4 Å whose level the vacancy changes most, up or down. It's compared with the O at the same site of the perfect film. A film's spectrum would be the mean over all its O. The initial-state shifts aren't corrected for the charged defect's periodic images or background. In, Ga and Zn count as bonded to O within 2.65, 2.35 and 2.5 Å, and to H within 2.45, 2.2 and 2.25, and H to O within 1.3.", "film's_making": "The film is modelled by 7 cubic, periodic and stoichiometric cells of 150 atoms, with no surface and no hydrogen of their own. A learned potential cooled each from a melt, at 30 K/ps from 1,900 to 700 K, at no pressure. Most compositions were cooled more slowly, but those like this one then tend to crystallise. 1 more of this film's cells was dropped for beginning to crystallise. r²SCAN relaxed the cells to zero pressure, though a cube keeps a shear stress of about 1 GPa, and aged them: it put a vacancy (neutral, and +2) or a proton at each O, or a hydride beside each metal atom, relaxed, undid that and relaxed again, and kept any form that was over 0.04 eV lower with no O–O or metal–metal bond. A wider search can still find lower ones. A sputtered or ALD film isn't made so, and its structure may differ.", "known_errors": "At three sites in r²SCAN with a whole hole, a 3×3×3 mesh in place of the four k-points changed the cross-section by 1% on average, and moved the edge and peaks by at most 0.1 eV, though a faint peak can come or go. No larger cell was tried, and no second code has repeated a spectrum.", "lab_check": "Six measured peaks of crystalline β-Ga₂O₃, In₂O₃ and Mg(OH)₂ were compared with our nearest ones. On the scale that we had fixed beforehand, from the highest peaks of ZnO and MgO, r²SCAN's with a whole hole were 1.0 eV off on average, or 30% of the peaks' spacing, which misses our bar of 15%. That matched different peaks of MgO, so after seeing the spectra we set the scale here on ZnO alone. On it the miss is 0.5 eV (15%) with a whole hole in either functional, which is no fresh test. Half a hole does as well on the oxides, but gives no separate first peak in the hydroxide. The heights weren't checked, and we found no measured spectrum of a film like these or of a defect.", "series": "O K edges: added H atoms in amorphous Ga–Zn oxide (Ga:Zn = 1:5)", "cell": {"name": "cell 6, site 100", "atoms_with_no_defect": "Ga12 Zn60 O78", "side_Å": 12.24, "film's_density_g/cm³": 5.27}, "charge": "+1", "hydrogen_is": "a hydroxyl", "atoms_within_4_Å_of_the_defect_or_described_below,_by_their_numbers_in_this_cell,_xyz_in_Å": "H 150: 0.00 0.00 0.00; O 85: -0.19 -0.91 0.33; O 110: -0.32 1.54 -0.57; Zn 40: 1.66 1.63 0.13; Zn 64: -2.12 1.06 0.14; Zn 50: -1.53 -1.60 -1.02; Ga 3: 0.99 -2.19 0.95; O 139: -2.30 0.14 1.86; Zn 58: 0.08 1.91 -2.49; O 88: -2.94 -0.21 -1.09; O 90: -0.43 -1.86 -2.51; O 84: 3.02 0.72 -0.86; Zn 28: -1.90 -1.83 1.96; O 100: 2.63 -1.61 1.38; O 121: 2.26 1.60 2.02; O 75: 1.30 0.40 -3.21; Zn 52: -0.56 3.52 0.08; O 140: 1.07 -3.46 -0.34; O 149: -0.09 -2.79 2.36; O 136: -2.68 -2.54 0.23; Ga 9: 2.86 -0.15 -2.44; O 93: 1.37 3.52 -0.11; Zn 63: 1.32 -2.85 -2.12; Zn 22: 2.75 -0.24 2.66; O 118: -1.40 0.82 -3.53; Zn 12: 0.93 1.77 3.36; Ga 10: -0.15 -0.54 -3.89", "about_this_form": ["The perfect film here is a lower form of the cell, to which the search for this defect led.", "The film doesn't go back once this defect is undone, so its changes include a lasting rearrangement."], "O": "atom 85", "is": "a hydroxyl's O", "neighbours_(and_how_many_O_each_metal_has)": "Ga at 1.84 Å (4 O), Zn at 2.03 Å (4 O); H at 0.987 Å", "from_the_defect_Å": 0.99, "in_the_perfect_film": "Ga at 1.81 Å (4 O), Zn at 1.96 Å (4 O), Zn at 2.08 Å (5 O)", "moved_from_there_Å": 0.49, "initial-state_shift_in_r²SCAN_eV": 0.36, "of_which_the_change_from_the_perfect_film_eV": 1.19, "absorption_in_the_perfect_film": {"cross-section_in_Mb_at_every_0.5_eV_from_528_eV": {"r²SCAN, whole hole": "0.00 0.00 0.00 0.00 0.01 0.03 0.07 0.15 0.26 0.43 0.65 0.85 1.02 1.08 1.02 0.95 0.90 0.90 0.81 0.69 0.66 0.60 0.53 0.47 0.44 0.45 0.48 0.45 0.40 0.37 0.36 0.36 0.37 0.36 0.33 0.34 0.37 0.36 0.36 0.36 0.35", "r²SCAN, half a hole": "0.00 0.00 0.00 0.01 0.03 0.06 0.11 0.16 0.26 0.42 0.57 0.73 0.90 0.99 1.00 1.02 1.15 1.18 1.04 0.94 0.88 0.81 0.70 0.61 0.60 0.63 0.61 0.55 0.49 0.46 0.46 0.46 0.45 0.39 0.38 0.41 0.40 0.39 0.40 0.38 0.37", "LAK, whole hole": "0.00 0.00 0.00 0.00 0.01 0.03 0.08 0.16 0.26 0.44 0.66 0.85 1.01 1.05 0.98 0.92 0.87 0.87 0.77 0.66 0.63 0.58 0.51 0.46 0.44 0.44 0.46 0.43 0.38 0.35 0.34 0.35 0.36 0.35 0.32 0.33 0.36 0.35 0.35 0.35 0.34"}, "peaks_in_eV_(and_Mb)": {"r²SCAN, whole hole": "534.4 (1.08), 541.0 (0.48)", "r²SCAN, half a hole": "536.3 (1.20), 540.6 (0.63)", "LAK, whole hole": "534.4 (1.05)"}, "edge_eV": {"r²SCAN, whole hole": 531.98, "r²SCAN, half a hole": 531.94, "LAK, whole hole": 531.95}, "mean_energy_eV": {"r²SCAN, whole hole": 538.39, "r²SCAN, half a hole": 538.64, "LAK, whole hole": 538.35}}, "absorption_with_the_defect": {"cross-section_in_Mb_at_every_0.5_eV_from_528_eV": {"r²SCAN, whole hole": "0.00 0.00 0.00 0.00 0.00 0.00 0.00 0.00 0.01 0.04 0.10 0.18 0.29 0.45 0.62 0.74 0.83 0.87 0.89 0.89 0.93 1.06 1.23 1.41 1.24 0.93 0.82 0.78 0.69 0.62 0.60 0.53 0.42 0.36 0.34 0.31 0.30 0.29 0.27 0.29 0.29", "r²SCAN, half a hole": "0.00 0.00 0.00 0.00 0.00 0.00 0.00 0.01 0.02 0.05 0.10 0.16 0.25 0.37 0.49 0.61 0.68 0.69 0.68 0.69 0.84 1.01 1.04 1.14 1.26 1.23 1.19 1.11 1.03 1.03 0.96 0.79 0.67 0.60 0.51 0.45 0.40 0.36 0.35 0.35 0.36", "LAK, whole hole": "0.00 0.00 0.00 0.00 0.00 0.00 0.00 0.00 0.01 0.04 0.10 0.19 0.28 0.44 0.62 0.74 0.80 0.84 0.87 0.87 0.89 1.01 1.16 1.36 1.26 0.93 0.80 0.78 0.71 0.62 0.59 0.54 0.43 0.35 0.33 0.31 0.29 0.29 0.27 0.28 0.28"}, "peaks_in_eV_(and_Mb)": {"r²SCAN, whole hole": "539.5 (1.41)", "r²SCAN, half a hole": "540.0 (1.27)", "LAK, whole hole": "539.6 (1.38)"}, "edge_eV": {"r²SCAN, whole hole": 533.82, "r²SCAN, half a hole": 533.98, "LAK, whole hole": 533.85}, "mean_energy_eV": {"r²SCAN, whole hole": 539.75, "r²SCAN, half a hole": 540.5, "LAK, whole hole": 539.77}}, "change_from_the_perfect_film_eV": {"edge": {"r²SCAN, whole hole": 1.84, "r²SCAN, half a hole": 2.04, "LAK, whole hole": 1.9}, "mean energy": {"r²SCAN, whole hole": 1.36, "r²SCAN, half a hole": 1.87, "LAK, whole hole": 1.42}}, "run_times": ["r²SCAN ground state, with core levels and field gradients, in VASP, 2 runs (150 to 151 atoms): 495 to 536 s each on 16 vCPUs (AMD EPYC).", "r²SCAN single point with a core hole, and its absorption at that density, in VASP, 2 runs (150 to 151 atoms): 1,195 to 1,708 s each on 16 vCPUs (AMD EPYC).", "r²SCAN single point with half a core hole, and its absorption at that density, in VASP, 2 runs (150 to 151 atoms): 793 to 1,263 s each on 16 vCPUs (AMD EPYC).", "LAK single point with a core hole, and its absorption at that density, in VASP, 2 runs (150 to 151 atoms): 1,320 to 1,380 s each on 16 vCPUs (AMD EPYC, Intel Xeon).", "LAK ground state, with core levels and field gradients, in VASP, 2 runs (150 to 151 atoms): 413 to 449 s each on 16 vCPUs (AMD EPYC)."]}